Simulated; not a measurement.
{"formula": "YB4", "space_group": "P4/mbm", "property": "vacancy", "of": {"defect": "Y vacancy", "charge": 0}, "method": {"name": "r²SCAN supercell, relaxed in a fixed cell", "program": "dft", "known_error": "In 25 pure metals the vacancy's energy was 0.3 eV from the measured one on average and up to 1.1 eV off; no alloy or metallic compound was checked, and of magnetic compounds only two oxides, whose O vacancies were 0.3 and 0.9 eV too high."}, "notes": ["It is in a supercell of 80 atoms that repeats every 10.0 Å.", "Its cell was run without spin, so no moment was looked for.", "In the compound the chemical potential of Y is at most its element's, and wherever it is lower, the vacancy costs less by as much."], "structure": {"cell": {"a": 7.103, "c": 4.018}, "sites": [["Y", "4g", 0.182, 0.682, 0], ["B", "4e", 0, 0, 0.2032], ["B", "4h", 0.4127, 0.9127, 0.5], ["B", "8j", 0.0385, 0.1757, 0.5]], "relaxed_in": "r²SCAN", "starting_structure": "a calculated one from the Materials Project"}, "values": {"formation_energy_with_its_atom_put_in_its_element_eV": 4.64, "the_same_with_no_atom_moved_eV": 4.83, "element_as": "hcp Y (space group P6_3/mmc, ferromagnetic in r²SCAN, unlike the real metal; the moments lower it by about 40 meV per atom)", "change_of_net_moment_muB": null}, "ground_state": {"method": "r²SCAN", "program": "dft", "energy_above_hull_meV_per_atom": 0, "magnetic_order": "none"}, "notes_on_the_results": {"notes": ["Relaxing moves the nearest atoms: 18 B by between 0.06 Å inwards and 0.06 Å outwards.", "A learned potential (PET-OMat) gave DFT its first guess, and found no other low minimum by pushing the atoms around this vacancy."]}, "run_times": {"this_property": ["The learned potential PET-OMat, relaxations of a supercell with a vacancy (79 atoms, 1 defect position): 33 s on 16 vCPUs (Intel Xeon).", "r²SCAN relaxation in a fixed cell, 2 runs (3×3×3 k-mesh): 74 s (79 atoms, 5 steps) and 81 s (80 atoms, 4 steps) on 16 vCPUs (AMD EPYC).", "r²SCAN single point, 3 runs: from 5 s (20 atoms, 800 k-points) to 78 s (79 atoms, 200 k-points) on 16 vCPUs (AMD EPYC), summing to 95 s.", "r²SCAN single point (20 atoms, 108 k-points): 6 s on 4 vCPUs (AMD EPYC).", "Together these used 76 vCPU-minutes.", "Its runs, timed or not, include those on the perfect crystal, but not any shared ones behind its element's energy."]}}